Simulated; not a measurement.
{"formula": "GdBi3O4Br4", "space_group": "P4mm", "property": "orbital make-up of the electronic states", "method": {"name": "r²SCAN+rVV10, with Löwdin's projections of the states", "program": "our DFT code", "known_error": "In our tests on 61 crystals, our DFT code and VASP agreed within 0.05 eV on a centre and 1 point on a share nine times in ten, but another choice of orbitals often changes a share by 10 to 60% of itself, and typically moves a centre by 0.1 eV, or by 0.3 for an early metal's d and 0.7 for a metal's p."}, "notes": ["Our DFT code projects the states on free atoms' orbitals, made orthogonal by Löwdin's method, and our own script averages over energy, so counts and shares are approximate.", "A shell's centre is the mean energy of the middle 80% of its filled states, over all its element's atoms, and its marks are the means around their 10% and 90% points. Its count includes its share of the bonds, so a formally empty shell has one too.", "What a shell has below the lowest energy that is counted, as in the 2s bands of N, O and F, is left out, so its count can be short.", "r²SCAN puts Gd's filled 4f states about 3 eV too high, and its empty ones too low.", "Energies are from the valence-band top, and states are counted down to −12 eV, or −17 for Bi 6s. A shell may have gaps between its marks, so its centre is a mean and needn't be a level. Weight in a distant band can pull a mark far out, and the centre too.", "The shares of the highest filled and the lowest empty state are means over any states that are degenerate with them. Those within 0.3 eV can differ, since a flatter band nearby can outweigh that state.", "The rest of the states lies in shells that aren't named, such as most elements' outer s, or in no orbital, as between the atoms. Most metals' empty p shells aren't projected on, so their neighbours' counts and shares take in part of that weight.", "The d shell of Gd is wide enough to take in part of the neighbours' states, so its weight in the filled states can be too high.", "These states are calculated without spin–orbit coupling, which would split Bi 6p, Br 4p and Gd 4f.", "The remaining notes are on the crystal's structure and ground state.", "Without spin–orbit coupling, a wide gap in r²SCAN+rVV10 of an oxide of Bi is typically within about 10% of the measured edge of absorption.", "With spin–orbit coupling a gap in r²SCAN+rVV10 is usually too narrow, so it needn't be nearer the real one than the gap without.", "r²SCAN+rVV10 can choose the wrong magnetic order, or give one to a crystal that really has none."], "caution": "The crystal's structure or ground state is in some doubt; see the notes after the results.", "structure": {"cell": {"a": 3.912, "c": 16.231}, "sites": [["Gd", "1a", 0, 0, 0], ["Bi", "1a", 0, 0, 0.4982], ["Bi", "1b", 0.5, 0.5, 0.1478], ["Bi", "1b", 0.5, 0.5, 0.6519], ["O", "2c", 0.5, 0, 0.0719], ["O", "2c", 0.5, 0, 0.5759], ["Br", "1a", 0, 0, 0.2463], ["Br", "1a", 0, 0, 0.7494], ["Br", "1b", 0.5, 0.5, 0.4044], ["Br", "1b", 0.5, 0.5, 0.9053]], "relaxed_in": "r²SCAN+rVV10", "starting_structure": "a calculated one, made by putting other elements into a structure from the Materials Project or the Crystallography Open Database and relaxing it with the learned potential PET-OMat"}, "values": {"filled_shells": {"Gd 5d": {"electrons_per_atom": 1.2, "centre_eV": -2.82, "lower_mark_eV": -4.4, "upper_mark_eV": -1.3}, "Gd 4f": {"electrons_per_atom": 7.1, "centre_eV": -3.22, "lower_mark_eV": -3.5, "upper_mark_eV": -2.7}, "Bi 6s": {"electrons_per_atom": 1.8, "centre_eV": -8.57, "lower_mark_eV": -10.3, "upper_mark_eV": -1.2}, "Bi 6p": {"electrons_per_atom": 1.4, "centre_eV": -3.61, "lower_mark_eV": -5.1, "upper_mark_eV": -1.6}, "O 2p": {"electrons_per_atom": 4.9, "centre_eV": -2.78, "lower_mark_eV": -5.7, "upper_mark_eV": -1.0}, "Br 4p": {"electrons_per_atom": 5.4, "centre_eV": -1.55, "lower_mark_eV": -3.4, "upper_mark_eV": -0.5}}, "shares_within_0.3_eV_of_the_valence_band_top_percent": {"Br 4p": 63, "O 2p": 20, "Bi 6s": 13, "Bi 6p": 1, "Gd 5d": 1, "Gd 4f": 1, "the rest": 1}, "shares_within_0.3_eV_of_the_conduction_band_bottom_percent": {"Bi 6p": 77, "O 2p": 2, "Br 4p": 2, "the rest": 18}, "shares_of_the_highest_filled_state_percent": {"Br 4p": 49, "O 2p": 30, "Bi 6s": 16, "Bi 6p": 2, "Gd 4f": 1, "the rest": 1}, "shares_of_the_lowest_empty_state_percent": {"Bi 6p": 79, "Br 4p": 1, "the rest": 19}}, "ground_state": {"method": "r²SCAN+rVV10", "program": "our DFT code", "energy_above_hull_meV_per_atom": 3, "magnetic_order": "antiferromagnetic"}, "notes_on_the_results": {"notes": ["The remaining notes are on the crystal's structure and ground state.", "The crystal's relaxation moved far from the starting structure."]}, "run_times": {"this_property": ["Our DFT code, r²SCAN+rVV10 single point with density of states (24 atoms, 5×5×5 k-mesh, 10×10×10 k-mesh for the density of states, spin-polarised): 80 s on 16 vCPUs (AMD EPYC)."]}}